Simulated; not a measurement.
{"formula": "YSeF", "space_group": "R-3m", "property": "electric field gradients and quadrupole couplings", "method": {"name": "r²SCAN", "program": "dft", "known_error": "In our tests on 74 crystals, 83 quadrupole couplings of various elements lay typically 10% from the measured ones, and within 25% four times in five, though small ones can be far off."}, "notes": ["The gradients are for atoms at rest. Vzz is the tensor's principal value of largest size. A site's number counts its element's sites in the structure's order.", "The remaining notes are on the crystal's structure and ground state.", "The gap in r²SCAN is typically 20 to 30% too narrow, by our tests."], "caution": "The crystal's structure or ground state is in some doubt; see the notes after the results.", "structure": {"cell": {"a": 4.054, "c": 26.816}, "sites": [["Y", "3a", 0, 0, 0], ["Y", "3b", 0, 0, 0.5], ["Se", "6c", 0, 0, 0.107], ["F", "6c", 0, 0, 0.3226]], "relaxed_in": "r²SCAN", "starting_structure": "a calculated one from the Open Quantum Materials Database"}, "values": {"sites": {"Y1": {"Vzz_1e21_V_per_m2": 5.08, "asymmetry": 0.0}, "Y2": {"Vzz_1e21_V_per_m2": -0.55, "asymmetry": 0.0}, "Se": {"Vzz_1e21_V_per_m2": 4.26, "asymmetry": 0.0}, "F": {"Vzz_1e21_V_per_m2": -2.08, "asymmetry": 0.0, "Vzz_axis": "along c"}}}, "ground_state": {"method": "r²SCAN", "program": "dft", "energy_above_hull_meV_per_atom": 35, "magnetic_order": "none"}, "notes_on_the_results": {"notes": ["By Löwdin's projections, F's p orbital along the axis of Vzz holds 1.90 electrons, and the two across it 1.86 each on average. These counts move charge from anions to cations, so they compare only between sites with like neighbours, and to about 0.03 electron. In our tests an imbalance of under 0.2 electron followed the gradient poorly.", "The remaining notes are on the crystal's structure and ground state.", "Another structure of this formula, one from the Materials Project in space group P2_1/m, lies 23 meV per atom below the crystal."]}, "run_times": {"this_property": ["r²SCAN single point with electric field gradients (6 atoms, 392 k-points): 11 s on 4 vCPUs (Intel Xeon).", "r²SCAN single point (6 atoms, 392 k-points): 13 s on 4 vCPUs (Intel Xeon).", "Together these used 96 vCPU-seconds."]}}